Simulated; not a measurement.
{"subject": "Diffusion of B as an interstitial along the (111) twin boundary of NiSi (MnP type)", "series": ["Interstitials diffusing along the (111) twin boundary of NiSi (MnP type), in which the moving element changes", "Diffusion of B as an interstitial along grain boundaries of NiSi (MnP type), in which the boundary changes"], "method": "Plane-wave PAW r²SCAN, at a cutoff of 480 eV, with no spin–orbit coupling, zero-point energy, tunnelling or entropy. The periodic cell has 240 sites and one defect, 10.1 Å from its images. Its size is fixed, as are the atoms at its second boundary, 12.7 Å away. The perfect crystal's cell has 96 sites, and meshes that are about as dense. A learned potential proposed the defect's forms and the hops between them, some of several atoms at once, within about 4.5 Å of the boundary. An optimiser of ours then relaxed on r²SCAN's forces the forms that might be lowest, and the forms and saddles of the lowest routes, aiming at 0.03 eV/Å, on 4 k-points and with a Gaussian smearing of 0.25 eV. Those runs had no spin. Hops in which atoms pass from site to site in a ring round the cell, or that take an antisite about half its width from the rest of the defect, were left out. Each relaxed hop was traced from end to end, in steps that move no atom by more than about 1 Å, so a short one may have no points but its ends and its top. No frequencies were calculated. Each energy is a single point on 21 k-points, with a search for lower electronic states, extrapolated from a smearing of 0.15 eV. There the program solves a few k-points and interpolates to the rest, and the search's trials take a coarser mesh. The other methods are such single points on r²SCAN's deciding structures, on 21 k-points, scaled to their own volume of NiSi: PBEsol (360 eV, lengths × 0.9978) and RPBE (360 eV, lengths × 1.0162). Lengths, charges and moments are r²SCAN's. A route is a chain of hops that carries B on without end, at least partly along the named direction, and its migration barrier is its highest point over that defect's lowest form. Each migration barrier counts from the lowest state in its own cell, so where the boundary binds the mover it can have a higher one than the crystal and still carry more.", "known_errors": "In random cases without a gap, a second search, twice as hard and on another potential, changed the easiest direction's value by 0.03 eV on average (2% of the mean value), and by over 0.1 eV in 4 of 32, and the other direction's by 0.02 eV on average (1% of the mean value), and by over 0.1 eV in 3 of 32. In tests, mostly of metals' grain boundaries, a new search in a cell of about twice the area changed the easiest direction's value by 0.15 eV on average (8% of the mean value), and by over 0.1 eV in 7 of 12, and the other direction's by 0.13 eV on average (6% of the mean value), and by over 0.1 eV in 3 of 11. One ordered boundary or interface at 0 K isn't a real one, which is more disordered and has many routes.", "lab_check": "Too few measurements could be compared to pass or fail our migration barriers in conducting compounds. The mean error of r²SCAN was 1.56 eV for 3 loosely measured activation energies of guests in films of TiN (205% of their size, with all of ours too high). Such measurements disagree widely, and a film may have open gaps between its grains.", "clean_boundary": {"method": "r²SCAN", "crystal": "MnP type", "disorientation_deg": 83.43, "energy_J_m2": 0.748, "excess_volume_A": 0.21, "work_of_separation_J_m2": 3.09, "roomiest_hole_radius_A": 2.15, "roomiest_hole_radius_in_the_bulk_A": 1.93, "repeat_in_coincidence_cells": 1, "found_by": "A search of 1,863 trials on interatomic potentials, ranked by the learned PET-MAD, varied the grains' slide, the boundary's number of atoms and its repeat, at the crystal's composition. r²SCAN relaxed the lowest candidates, and this is the lowest of those that ended soundly, or the simplest that ties with it.", "parted_faces": "That work of separation is to the faces that its cut leaves. "}, "in_the_perfect_crystal": [{"defect": "B as an interstitial", "searched": {"PET-MAD": {"starts": 37, "forms": 5, "paths": 45}, "r²SCAN": {"forms": 3, "paths": 3, "further_tops_looked_at": 3}}, "forms": [{"form": "A", "B": {"neighbours_A": {"Si": [2.1, 2.1, 2.13, 2.15], "Ni": [2.1, 2.22, 2.23, 2.27, 2.27, 2.43]}, "next_atom_beyond_those_A": 3.23, "Voronoi_volume_A3": 7.9, "Bader_charge_e": -1.09}, "over_the_lowest_form_eV": {"r²SCAN": 0.0}}, {"form": "B", "B": {"neighbours_A": {"Ni": [1.89, 1.91, 1.97], "Si": [1.98, 2.02, 2.24]}, "next_atom_beyond_those_A": 2.57, "Voronoi_volume_A3": 8.4, "Bader_charge_e": -1.25}, "over_the_lowest_form_eV": {"r²SCAN": 0.42}}], "main_hops": [{"hop": 1, "between_forms": ["B", "A"], "atoms_that_move_A": [["B", 1.29]], "B_at_the_top": {"neighbours_A": {"Ni": [1.92, 1.96, 1.98], "Si": [1.96, 2.21, 2.27, 2.31]}, "next_atom_beyond_those_A": 2.65, "Voronoi_volume_A3": 8.2, "Bader_charge_e": -1.01}, "top_over_its_two_ends_eV": {"r²SCAN": [0.06, 0.48]}, "top_over_the_lowest_form_eV": {"r²SCAN": 0.48}}, {"hop": 2, "between_forms": ["A", "B"], "atoms_that_move_A": [["B", 2.13]], "B_at_the_top": {"neighbours_A": {"Si": [1.89, 1.96, 2.32], "Ni": [1.9, 2.05, 2.21]}, "next_atom_beyond_those_A": 2.52, "Voronoi_volume_A3": 8.7, "Bader_charge_e": -1.38}, "top_over_its_two_ends_eV": {"r²SCAN": [0.95, 0.53]}, "top_over_the_lowest_form_eV": {"r²SCAN": 0.95}}], "lowest_route_in_any_direction": {"hops_in_a_repeat": 4, "repeat_A": 5.11, "highest_hop": 2, "migration_barrier_eV": {"r²SCAN": 0.95, "PBEsol": 1.0, "RPBE": 0.79}}}], "at_the_boundary": [{"defect": "B as an interstitial", "searched": {"PET-MAD": {"starts": 125, "forms": 27, "paths": 213}, "r²SCAN": {"forms": 4, "paths": 4, "further_tops_looked_at": 10}}, "forms": [{"form": "A", "B": {"height_A": 0.0, "neighbours_A": {"Ni": [2.0, 2.0, 2.01, 2.01], "Si": [2.11, 2.11]}, "next_atom_beyond_those_A": 2.68, "Voronoi_volume_A3": 9.0}, "over_the_lowest_form_eV": {"r²SCAN": 0.0}}, {"form": "B", "B": {"height_A": 0.0, "neighbours_A": {"Ni": [2.06, 2.06, 2.08], "Si": [2.12, 2.12, 2.29, 2.29]}, "next_atom_beyond_those_A": 3.34, "Voronoi_volume_A3": 9.7}, "atoms_between_sites": ["B", "Ni"], "host_atoms_well_off_their_sites": 1, "over_the_lowest_form_eV": {"r²SCAN": 0.46}}, {"form": "C", "B": {"height_A": 0.0, "neighbours_A": {"Ni": [1.94, 1.94, 2.02], "Si": [2.09, 2.09, 2.38, 2.38]}, "next_atom_beyond_those_A": 3.22, "Voronoi_volume_A3": 9.6}, "over_the_lowest_form_eV": {"r²SCAN": 0.66}}, {"form": "D", "B": {"height_A": 0.26, "neighbours_A": {"Ni": [1.85, 1.93, 2.09, 2.43], "Si": [2.03, 2.26, 2.31]}, "next_atom_beyond_those_A": 2.99, "Voronoi_volume_A3": 9.3}, "atoms_between_sites": ["B", "Ni"], "host_atoms_well_off_their_sites": 1, "over_the_lowest_form_eV": {"r²SCAN": 1.37}}], "main_hops": [{"hop": 1, "between_forms": ["A", "C"], "atoms_that_move_A": [["B", 2.1]], "B_at_the_top": {"height_A": 0.0, "neighbours_A": {"Ni": [1.82, 1.82]}, "next_atom_beyond_those_A": 2.2, "Voronoi_volume_A3": 10.5}, "top_over_its_two_ends_eV": {"r²SCAN": [1.01, 0.34]}, "top_over_the_lowest_form_eV": {"r²SCAN": 1.01}}, {"hop": 2, "between_forms": ["A", "B"], "atoms_that_move_A": [["B", 2.57], ["Ni", 1.25]], "B_at_the_top": {"height_A": 0.0, "neighbours_A": {"Ni": [1.91, 1.91, 1.98], "Si": [1.97, 1.97]}, "next_atom_beyond_those_A": 2.84, "Voronoi_volume_A3": 9.0}, "top_over_its_two_ends_eV": {"r²SCAN": [1.4, 0.93]}, "top_over_the_lowest_form_eV": {"r²SCAN": 1.4}}, {"hop": 3, "between_forms": ["D", "B"], "atoms_that_move_A": [["Ni", 1.49]], "Ni_at_the_top": {"height_A": 0.54, "neighbours_A": {"B": [1.84]}, "next_atom_beyond_those_A": 2.22, "Voronoi_volume_A3": 11.8}, "top_over_its_two_ends_eV": {"r²SCAN": [0.09, 0.99]}, "top_over_the_lowest_form_eV": {"r²SCAN": 1.46}}, {"hop": 4, "between_forms": ["C", "D"], "atoms_that_move_A": [["B", 2.41], ["Ni", 0.84]], "B_at_the_top": {"height_A": 0.1, "neighbours_A": {"Ni": [1.94, 1.97, 2.02, 2.22], "Si": [2.02, 2.11]}, "next_atom_beyond_those_A": 2.62, "Voronoi_volume_A3": 8.8}, "top_over_its_two_ends_eV": {"r²SCAN": [0.81, 0.11]}, "top_over_the_lowest_form_eV": {"r²SCAN": 1.48}}], "lowest_route_along_[1-10]": {"hops_in_a_repeat": 4, "repeat_A": {"[1-10]": 1.83, "normal to [1-10]": 6.23}, "highest_hop": 4, "migration_barrier_eV": {"r²SCAN": 1.48, "PBEsol": 1.5, "RPBE": 1.29}}, "lowest_route_along_the_normal_to_[1-10]": {"hops_in_a_repeat": 4, "repeat_A": {"[1-10]": 1.83, "normal to [1-10]": 6.23}, "highest_hop": 4, "migration_barrier_eV": {"r²SCAN": 1.48, "PBEsol": 1.5, "RPBE": 1.29}}}], "result": {"in the perfect crystal": {"migration_barrier_eV": {"r²SCAN": 0.95, "PBEsol": 1.0, "RPBE": 0.79}}, "along [1-10]": {"migration_barrier_eV": {"r²SCAN": 1.48, "PBEsol": 1.5, "RPBE": 1.29}}, "along the normal to [1-10]": {"migration_barrier_eV": {"r²SCAN": 1.48, "PBEsol": 1.5, "RPBE": 1.29}}, "segregation_energy_eV_negative_if_bound": {"r²SCAN": -1.77, "PBEsol": -1.72, "RPBE": -1.56}, "easiest_top_over_the_lowest_state_in_the_perfect_crystal_eV": {"r²SCAN": -0.29, "PBEsol": -0.23, "RPBE": -0.27}, "easiest_direction_less_the_perfect_crystal_eV": {"r²SCAN": 0.53, "PBEsol": 0.5, "RPBE": 0.51}, "agreement": "The methods agree on the sign. In r²SCAN, PBEsol and RPBE the migration barrier is higher along the boundary. They span 0.03 eV, or 6% of the largest.", "with_the_segregation_energy_counted": {"about": "That difference plus the segregation energy is the change in the activation energy of the flux that this defect carries, while it's dilute and in equilibrium with the perfect crystal. A strongly bound one soon fills its sites, and then gains less. Another defect may carry more.", "easiest_direction_less_the_perfect_crystal_eV": {"r²SCAN": -1.24, "PBEsol": -1.22, "RPBE": -1.05}, "agreement": "The methods agree on the sign. In r²SCAN, PBEsol and RPBE that flux has a lower activation energy along the boundary. They span 0.19 eV, or 15% of the largest."}, "log10_rates": {"about": "The common logarithm of (kT/h) exp(−E/kT), per second, with that migration barrier as E. The prefactor is assumed, and entropies and correlation are left out, so it may be off by a few powers of ten. It's for a defect that is already there.", "at_100_C": {"easiest direction": {"r²SCAN": -7.1, "PBEsol": -7.4, "RPBE": -4.5, "spread": 2.9}, "perfect crystal": {"r²SCAN": 0.1, "PBEsol": -0.6, "RPBE": 2.2, "spread": 2.8}}, "at_400_C": {"easiest direction": {"r²SCAN": 2.1, "PBEsol": 1.9, "RPBE": 3.5, "spread": 1.6}, "perfect crystal": {"r²SCAN": 6.0, "PBEsol": 5.7, "RPBE": 7.2, "spread": 1.5}}}}, "structures": {"of": "B as an interstitial, at the boundary, relaxed in r²SCAN", "cell_A": [[10.3848, 6.2326, 0.0], [-7.9396, 6.2326, 0.0], [0.0, 0.0, 25.4229]], "boundary_at_z_A": 12.71, "symbols": "Ni Ni Si Si Ni Si Ni Si Si Ni Si Si Ni Si Ni Ni Si Si Ni Si Ni Si Si Ni Si Si Ni Si Ni Ni Si Si Ni Si Ni Si Si Ni Si Si Ni Si Ni Ni Si Ni Si Si Ni Si Ni Ni Si Ni Si Si Ni Si Ni Ni Si Ni Si Si Ni Si Ni Ni Si Ni Si Si Ni Si Ni Ni Si Si Ni Si Ni Si Ni Ni Si Ni Si Si Ni Si Ni Ni Si Ni Si Si Ni Si Ni Ni Si Ni Si Si Ni Si Ni Ni Ni Ni Si Ni Si Si Ni Si Ni Ni Si Ni Si Si Ni Si Ni Ni Si Ni Si Si Ni Si Ni Ni Si Ni Si Si Ni Si Ni Ni Si Si Ni Si Ni Si Ni Ni Si Ni Si Si Ni Si Ni Ni Si Ni Si Si Ni Si Ni Ni Si Ni Si Si Ni Si Ni Ni Ni Ni Si Ni Si Si Ni Si Ni Ni Si Ni Si Si Ni Si Ni Ni Si Ni Si Si Ni Si Ni Ni Si Ni Si Si Ni Si Ni Ni Si Si Ni Si Ni Si Ni Ni Si Ni Si Si Ni Si Ni Ni Si Ni Si Si Ni Si Ni Ni Si Ni Si Si Ni Si Ni Ni B", "lowest_form_A": [[-0.79, 5.01, 0.0], [0.1, 1.31, 0.0], [3.91, 1.01, 1.13], [-0.04, 3.24, 1.3], [2.18, 2.55, 1.3], [3.63, 4.26, 1.33], [1.4, 5.04, 1.55], [1.5, 0.35, 1.65], [1.5, 0.35, 23.77], [1.4, 5.04, 23.87], [3.63, 4.26, 24.09], [-0.04, 3.24, 24.12], [2.18, 2.55, 24.12], [3.91, 1.01, 24.29], [-2.62, 11.25, 0.0], [-1.73, 7.55, 0.0], [2.08, 7.24, 1.13], [-1.87, 9.48, 1.3], [0.35, 8.78, 1.3], [1.79, 10.5, 1.33], [-0.43, 11.27, 1.55], [-0.33, 6.58, 1.65], [-0.33, 6.58, 23.77], [-0.43, 11.27, 23.87], [1.79, 10.5, 24.09], [-1.87, 9.48, 24.12], [0.35, 8.78, 24.12], [2.08, 7.24, 24.29], [3.48, 11.25, 0.0], [4.38, 7.55, 0.0], [8.19, 7.24, 1.13], [4.24, 9.48, 1.3], [6.46, 8.78, 1.3], [7.9, 10.5, 1.33], [5.68, 11.27, 1.55], [5.78, 6.58, 1.65], [5.78, 6.58, 23.77], [5.68, 11.27, 23.87], [7.9, 10.5, 24.09], [4.24, 9.48, 24.12], [6.46, 8.78, 24.12], [8.19, 7.24, 24.29], [5.39, 0.01, 2.48], [4.41, 2.53, 2.76], [2.14, 2.18, 3.5], [0.43, 3.7, 3.66], [1.82, 5.48, 3.8], [4.28, 4.5, 3.88], [1.42, 0.01, 4.0], [-0.3, 1.54, 4.24], [3.55, 1.25, 4.98], [2.57, 3.74, 5.23], [0.31, 3.44, 5.95], [-1.4, 4.96, 6.17], [1.83, 0.5, 6.3], [2.46, 5.73, 6.38], [5.68, 1.27, 6.53], [3.98, 2.8, 6.73], [1.72, 2.5, 7.45], [0.73, 4.98, 7.71], [4.58, 4.69, 8.45], [2.87, 6.22, 8.69], [-0.0, 1.74, 8.8], [2.46, 0.75, 8.85], [3.87, 2.53, 9.01], [2.15, 4.05, 9.2], [-0.14, 3.69, 9.97], [-1.1, 6.22, 10.21], [2.78, 5.89, 11.03], [2.9, 1.2, 11.12], [0.58, 1.91, 11.35], [4.33, 3.02, 11.38], [2.08, 3.7, 11.41], [0.35, 5.24, 11.58], [5.03, 1.24, 12.71], [4.16, 4.92, 12.71], [0.35, 5.24, 13.84], [4.33, 3.02, 14.05], [2.08, 3.7, 14.01], [0.58, 1.91, 14.07], [2.9, 1.2, 14.3], [2.78, 5.89, 14.39], [-1.11, 6.22, 15.22], [-0.14, 3.69, 15.45], [2.15, 4.06, 16.22], [3.87, 2.53, 16.41], [2.46, 0.75, 16.57], [-0.0, 1.74, 16.62], [2.87, 6.22, 16.73], [4.58, 4.69, 16.98], [0.74, 4.98, 17.71], [1.72, 2.5, 17.97], [3.98, 2.8, 18.69], [5.68, 1.26, 18.89], [2.46, 5.73, 19.04], [1.83, 0.5, 19.12], [-1.4, 4.96, 19.25], [0.31, 3.44, 19.47], [2.57, 3.74, 20.19], [3.55, 1.25, 20.44], [-0.3, 1.54, 21.18], [1.42, 0.01, 21.43], [4.28, 4.5, 21.54], [1.82, 5.48, 21.62], [0.43, 3.7, 21.76], [2.14, 2.17, 21.92], [4.41, 2.53, 22.67], [5.39, 0.01, 22.94], [3.56, 6.25, 2.48], [2.58, 8.76, 2.75], [0.31, 8.41, 3.5], [-1.4, 9.93, 3.67], [-0.01, 11.71, 3.81], [2.45, 10.73, 3.88], [-0.41, 6.24, 4.0], [-2.13, 7.77, 4.24], [1.72, 7.48, 4.98], [0.74, 9.97, 5.23], [-1.52, 9.67, 5.95], [-3.23, 11.2, 6.16], [-0.0, 6.73, 6.31], [0.62, 11.96, 6.38], [3.85, 7.5, 6.53], [2.14, 9.02, 6.74], [-0.12, 8.72, 7.46], [-1.1, 11.22, 7.71], [2.75, 10.92, 8.44], [1.03, 12.45, 8.7], [-1.82, 7.96, 8.81], [0.64, 6.98, 8.89], [2.03, 8.76, 9.03], [0.32, 10.28, 9.2], [-1.95, 9.94, 9.93], [-2.94, 12.45, 10.22], [0.95, 12.12, 11.04], [1.04, 7.43, 11.15], [-1.19, 8.19, 11.38], [2.48, 9.22, 11.41], [0.26, 9.91, 11.41], [-1.47, 11.46, 11.58], [3.23, 7.45, 12.71], [2.32, 11.15, 12.71], [-1.47, 11.46, 13.84], [2.48, 9.22, 14.01], [0.26, 9.91, 14.01], [-1.19, 8.19, 14.05], [1.04, 7.43, 14.27], [0.95, 12.12, 14.38], [-2.94, 12.45, 15.21], [-1.95, 9.94, 15.49], [0.32, 10.28, 16.22], [2.02, 8.76, 16.39], [0.64, 6.98, 16.53], [-1.82, 7.96, 16.61], [1.03, 12.45, 16.73], [2.75, 10.92, 16.98], [-1.1, 11.22, 17.71], [-0.12, 8.72, 17.96], [2.14, 9.02, 18.68], [3.85, 7.5, 18.89], [0.62, 11.96, 19.04], [-0.0, 6.73, 19.11], [-3.23, 11.2, 19.26], [-1.52, 9.67, 19.47], [0.74, 9.97, 20.19], [1.72, 7.48, 20.44], [-2.13, 7.77, 21.18], [-0.41, 6.24, 21.42], [2.45, 10.73, 21.54], [-0.01, 11.71, 21.62], [-1.4, 9.93, 21.76], [0.31, 8.41, 21.92], [2.58, 8.76, 22.67], [3.56, 6.25, 22.94], [9.66, 6.25, 2.48], [8.69, 8.76, 2.76], [6.42, 8.41, 3.5], [4.7, 9.93, 3.67], [6.1, 11.71, 3.8], [8.56, 10.73, 3.89], [5.7, 6.24, 4.0], [3.97, 7.77, 4.24], [7.83, 7.48, 4.98], [6.84, 9.97, 5.24], [4.59, 9.66, 5.95], [2.88, 11.2, 6.16], [6.11, 6.73, 6.31], [6.73, 11.96, 6.39], [9.96, 7.5, 6.52], [8.25, 9.03, 6.74], [5.99, 8.72, 7.46], [5.01, 11.21, 7.71], [8.86, 10.92, 8.46], [7.14, 12.45, 8.71], [4.28, 7.97, 8.82], [6.74, 6.98, 8.89], [8.13, 8.76, 9.03], [6.42, 10.28, 9.2], [4.14, 9.94, 9.95], [3.18, 12.43, 10.17], [7.07, 12.11, 11.05], [7.14, 7.42, 11.14], [4.92, 8.2, 11.38], [8.56, 9.22, 11.41], [6.36, 9.92, 11.41], [4.62, 11.46, 11.57], [9.28, 7.45, 12.71], [8.43, 11.16, 12.71], [4.62, 11.46, 13.85], [8.56, 9.22, 14.02], [6.36, 9.92, 14.01], [4.92, 8.2, 14.05], [7.14, 7.42, 14.28], [7.07, 12.11, 14.38], [3.18, 12.43, 15.25], [4.14, 9.94, 15.47], [6.42, 10.28, 16.22], [8.13, 8.76, 16.39], [6.74, 6.98, 16.53], [4.27, 7.97, 16.61], [7.14, 12.45, 16.72], [8.86, 10.92, 16.96], [5.01, 11.21, 17.72], [5.99, 8.72, 17.96], [8.25, 9.03, 18.68], [9.96, 7.5, 18.9], [6.73, 11.96, 19.04], [6.11, 6.73, 19.11], [2.88, 11.2, 19.26], [4.59, 9.66, 19.47], [6.84, 9.97, 20.18], [7.83, 7.48, 20.44], [3.97, 7.77, 21.18], [5.7, 6.24, 21.43], [8.56, 10.73, 21.54], [6.1, 11.71, 21.62], [4.7, 9.93, 21.76], [6.42, 8.41, 21.92], [8.69, 8.76, 22.67], [9.66, 6.25, 22.94], [2.18, 2.16, 12.71]], "top_of_the_easiest_route_A": [[-0.79, 5.01, 0.0], [0.1, 1.31, 0.0], [3.91, 1.01, 1.13], [-0.04, 3.24, 1.3], [2.18, 2.55, 1.3], [3.63, 4.26, 1.33], [1.4, 5.04, 1.55], [1.5, 0.35, 1.65], [1.5, 0.35, 23.77], [1.4, 5.04, 23.87], [3.63, 4.26, 24.09], [-0.04, 3.24, 24.12], [2.18, 2.55, 24.12], [3.91, 1.01, 24.29], [-2.62, 11.25, 0.0], [-1.73, 7.55, 0.0], [2.08, 7.24, 1.13], [-1.87, 9.48, 1.3], [0.35, 8.78, 1.3], [1.79, 10.5, 1.33], [-0.43, 11.27, 1.55], [-0.33, 6.58, 1.65], [-0.33, 6.58, 23.77], [-0.43, 11.27, 23.87], [1.79, 10.5, 24.09], [-1.87, 9.48, 24.12], [0.35, 8.78, 24.12], [2.08, 7.24, 24.29], [3.48, 11.25, 0.0], [4.38, 7.55, 0.0], [8.19, 7.24, 1.13], [4.24, 9.48, 1.3], [6.46, 8.78, 1.3], [7.9, 10.5, 1.33], [5.68, 11.27, 1.55], [5.78, 6.58, 1.65], [5.78, 6.58, 23.77], [5.68, 11.27, 23.87], [7.9, 10.5, 24.09], [4.24, 9.48, 24.12], [6.46, 8.78, 24.12], [8.19, 7.24, 24.29], [5.39, 0.02, 2.48], [4.42, 2.52, 2.75], [2.15, 2.17, 3.5], [0.44, 3.69, 3.66], [1.83, 5.47, 3.81], [4.29, 4.49, 3.88], [1.43, 0.0, 3.99], [-0.29, 1.53, 4.24], [3.57, 1.24, 4.98], [2.59, 3.73, 5.23], [0.33, 3.43, 5.95], [-1.38, 4.96, 6.14], [1.84, 0.49, 6.3], [2.48, 5.72, 6.39], [5.7, 1.25, 6.51], [4.0, 2.78, 6.74], [1.74, 2.48, 7.45], [0.76, 4.97, 7.72], [4.63, 4.66, 8.46], [2.92, 6.2, 8.69], [0.03, 1.72, 8.82], [2.48, 0.74, 8.85], [3.88, 2.51, 9.02], [2.17, 4.03, 9.19], [-0.11, 3.7, 9.96], [-1.01, 6.18, 10.12], [2.87, 5.87, 11.04], [2.9, 1.16, 11.1], [0.7, 1.94, 11.39], [4.37, 2.93, 11.42], [2.17, 3.64, 11.38], [0.54, 5.24, 11.53], [5.04, 1.03, 12.73], [4.18, 4.87, 12.73], [0.27, 5.23, 13.82], [4.27, 2.94, 14.01], [2.04, 3.69, 13.98], [0.59, 1.99, 14.07], [2.79, 1.22, 14.33], [2.75, 5.87, 14.36], [-1.09, 6.25, 15.32], [-0.18, 3.73, 15.45], [2.11, 4.05, 16.2], [3.84, 2.53, 16.41], [2.42, 0.76, 16.57], [-0.05, 1.78, 16.62], [2.84, 6.22, 16.71], [4.56, 4.69, 16.95], [0.72, 5.0, 17.7], [1.7, 2.51, 17.96], [3.96, 2.8, 18.69], [5.67, 1.28, 18.92], [2.44, 5.74, 19.02], [1.81, 0.52, 19.14], [-1.41, 4.97, 19.27], [0.3, 3.45, 19.47], [2.55, 3.75, 20.19], [3.54, 1.26, 20.46], [-0.31, 1.54, 21.18], [1.41, 0.02, 21.44], [4.28, 4.5, 21.53], [1.81, 5.48, 21.62], [0.42, 3.7, 21.75], [2.12, 2.19, 21.93], [4.41, 2.53, 22.67], [5.38, 0.02, 22.94], [3.56, 6.24, 2.48], [2.59, 8.76, 2.76], [0.32, 8.4, 3.5], [-1.4, 9.92, 3.66], [0.0, 11.7, 3.8], [2.46, 10.73, 3.88], [-0.4, 6.24, 3.99], [-2.12, 7.76, 4.23], [1.74, 7.47, 4.98], [0.76, 9.96, 5.23], [-1.51, 9.65, 5.94], [-3.21, 11.18, 6.17], [0.02, 6.72, 6.3], [0.65, 11.95, 6.38], [3.88, 7.49, 6.52], [2.17, 9.02, 6.74], [-0.08, 8.72, 7.43], [-1.07, 11.18, 7.7], [2.79, 10.9, 8.45], [1.06, 12.42, 8.7], [-1.78, 7.94, 8.78], [0.69, 6.99, 8.85], [2.08, 8.76, 9.02], [0.34, 10.25, 9.2], [-1.93, 9.88, 9.96], [-2.89, 12.42, 10.2], [0.97, 12.06, 11.04], [1.11, 7.41, 11.11], [-1.15, 8.11, 11.38], [2.52, 9.21, 11.4], [0.28, 9.86, 11.4], [-1.45, 11.4, 11.58], [3.26, 7.44, 12.72], [2.34, 11.12, 12.72], [-1.48, 11.48, 13.84], [2.45, 9.2, 14.02], [0.23, 9.9, 14.01], [-1.2, 8.15, 14.06], [1.02, 7.42, 14.28], [0.92, 12.11, 14.37], [-2.96, 12.45, 15.19], [-2.01, 9.93, 15.44], [0.28, 10.29, 16.21], [2.02, 8.79, 16.4], [0.63, 7.02, 16.57], [-1.83, 8.0, 16.65], [1.0, 12.47, 16.71], [2.73, 10.95, 16.98], [-1.12, 11.23, 17.7], [-0.12, 8.76, 18.0], [2.14, 9.04, 18.69], [3.83, 7.5, 18.9], [0.61, 11.97, 19.03], [-0.02, 6.74, 19.12], [-3.25, 11.21, 19.24], [-1.54, 9.69, 19.48], [0.73, 9.98, 20.2], [1.71, 7.48, 20.44], [-2.14, 7.78, 21.19], [-0.42, 6.25, 21.43], [2.45, 10.73, 21.54], [-0.02, 11.72, 21.62], [-1.41, 9.94, 21.76], [0.3, 8.41, 21.92], [2.58, 8.76, 22.67], [3.55, 6.25, 22.94], [9.67, 6.24, 2.48], [8.7, 8.76, 2.75], [6.42, 8.4, 3.49], [4.71, 9.92, 3.66], [6.1, 11.71, 3.8], [8.57, 10.73, 3.87], [5.71, 6.23, 3.99], [3.99, 7.76, 4.24], [7.84, 7.46, 4.97], [6.86, 9.96, 5.21], [4.61, 9.66, 5.94], [2.9, 11.19, 6.16], [6.13, 6.71, 6.3], [6.75, 11.95, 6.36], [9.97, 7.49, 6.53], [8.27, 9.02, 6.69], [6.02, 8.7, 7.44], [5.04, 11.2, 7.7], [8.88, 10.88, 8.42], [7.17, 12.43, 8.63], [4.32, 7.96, 8.82], [6.76, 6.95, 8.85], [8.17, 8.71, 8.95], [6.45, 10.24, 9.19], [4.2, 9.93, 9.97], [3.2, 12.44, 10.19], [7.13, 12.17, 10.88], [7.14, 7.36, 11.11], [4.96, 8.18, 11.38], [8.63, 9.0, 11.26], [6.4, 9.94, 11.47], [4.63, 11.47, 11.59], [9.36, 7.41, 12.71], [8.74, 11.0, 12.16], [4.54, 11.5, 13.87], [8.58, 9.3, 13.9], [6.3, 9.98, 14.07], [4.91, 8.21, 14.07], [7.14, 7.47, 14.25], [7.0, 12.27, 14.61], [3.12, 12.49, 15.25], [4.12, 9.95, 15.48], [6.38, 10.31, 16.28], [8.1, 8.8, 16.38], [6.72, 7.0, 16.51], [4.26, 7.96, 16.61], [7.13, 12.47, 16.83], [8.84, 10.92, 16.99], [4.98, 11.24, 17.75], [5.97, 8.72, 17.97], [8.23, 9.03, 18.67], [9.94, 7.51, 18.89], [6.71, 11.97, 19.09], [6.09, 6.73, 19.11], [2.86, 11.21, 19.27], [4.57, 9.68, 19.48], [6.84, 9.97, 20.2], [7.81, 7.48, 20.43], [3.97, 7.77, 21.18], [5.69, 6.24, 21.42], [8.55, 10.74, 21.54], [6.09, 11.72, 21.63], [4.7, 9.93, 21.76], [6.41, 8.41, 21.92], [8.68, 8.76, 22.67], [9.66, 6.25, 22.94], [4.5, -1.12, 12.81]]}, "run_times": ["search for forms and paths on the learned potential PET-MAD (241 atoms): 4,471 s on 16 vCPUs (AMD EPYC).", "r²SCAN relaxations of forms, paths and saddles in the DFT code, 8 runs (241 atoms): 10 to 69 s each on one H100.", "force constants on the learned potential PET-MAD, from which DFT's optimiser starts, 4 runs (241 atoms): 108 to 345 s each on 8 vCPUs (AMD EPYC, Intel Xeon).", "search for forms and paths on the learned potential PET-MAD, 12 runs (97 to 241 atoms): 2 to 1,455 s each on 8 vCPUs (AMD EPYC, Intel Xeon).", "r²SCAN single point, with a search for lower electronic states, in the DFT code, 8 runs (241 atoms): 59 to 75 s each on one H100.", "PBEsol stresses of the perfect crystal, for its lattice, in the DFT code (8 atoms): 54 s on 16 vCPUs (AMD EPYC).", "PBEsol single point, with a search for lower electronic states, in the DFT code, 3 runs (241 atoms): 31 to 43 s each on one H100.", "RPBE stresses of the perfect crystal, for its lattice, in the DFT code (8 atoms): 49 s on 16 vCPUs (AMD EPYC).", "RPBE single point, with a search for lower electronic states, in the DFT code, 3 runs (241 atoms): 32 to 59 s each on one H100.", "r²SCAN single point, with a search for lower electronic states, in the DFT code (240 atoms): 58 s on one H200.", "PBEsol single point, with a search for lower electronic states, in the DFT code (240 atoms): 27 s on one H200.", "RPBE single point, with a search for lower electronic states, in the DFT code (240 atoms): 39 s on one H200.", "r²SCAN relaxations of forms, paths and saddles in the DFT code, 6 runs (97 atoms): 149 to 491 s each on 8 vCPUs (AMD EPYC, AMD EPYC 9755).", "r²SCAN single point, with a search for lower electronic states, in the DFT code, 5 runs (96 to 97 atoms): 411 to 581 s each on 8 vCPUs (AMD EPYC, AMD EPYC 9755).", "PBEsol single point, with a search for lower electronic states, in the DFT code, 3 runs (96 to 97 atoms): 172 to 224 s each on 8 vCPUs (AMD EPYC, AMD EPYC 9755).", "RPBE single point, with a search for lower electronic states, in the DFT code, 3 runs (96 to 97 atoms): 156 to 246 s each on 8 vCPUs (AMD EPYC, AMD EPYC 9755)."]}